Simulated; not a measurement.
{"formula": "ZrO2", "space_group": "P4_2/nmc", "property": "a dopant's or impurity's charge states, levels and formation energy", "of": {"defect": "interstitial Cu"}, "series": ["Guests between the atoms in ZrO2 (P4_2/nmc)", "Cu between the atoms in different crystals"], "results": {"r²SCAN": {"method": {"name": "r²SCAN supercell at one k-point, searched from several starting structures in PBEsol, corrected for its size, and set against HSE06's band edges, with the energies of the states that are stable or nearly so from a larger supercell of 144 atoms", "program": "VASP 6.6.1 for the supercells and the alignment of the band edges, and our DFT code for the host's permittivities, gap in HSE06 and competing phases, with our own scripts for the search, the relaxations and the size correction", "known_error": "As it's run here, against 10 measured levels of interstitials (all in Si or Ge), this method was 0.08 eV off on average, or 7% of the gap (18% at worst), where guessing mid-gap is 27% off. Any that it didn't find in the gap (2) count as at its edge. That passed our mark. The tests of the method as it's run here weren't blind: the calculation, and our rules for which values count, were refined after results on those cases had been seen, though nothing was fitted to them. Formation energies were checked only for 8 interstitial 3d metals in Si, and were 0.43 eV (16%) from measured ones on average, and mostly too low.", "formation_energies": "They are VASP's, all lowered by 0.04 eV, which is our DFT code's difference from it on single points at a charge of +1, each with its own elements. That is because VASP's PAW files here are lighter. At a charge of +3 the shifted energy still lies about 0.16 eV above our DFT code's."}, "values": {"host_band_gap_in_HSE06_eV": 5.71, "stable_charges": [3, 2, 1, -1], "further_charges_may_be_stable": true, "transition_levels": [{"charges": "+3/+2", "above_valence_band_eV": 1.45, "below_conduction_band_eV": 4.26}, {"charges": "+2/+1", "above_valence_band_eV": 2.23, "below_conduction_band_eV": 3.48}, {"charges": "+1/-1", "above_valence_band_eV": 5.02, "below_conduction_band_eV": 0.68}], "formation_energy_with_fermi_level_at_valence_band_top_eV": {"+3": -3.68, "+2": -2.23, "+1": 0.0, "-1": 10.04}, "formation_energy_with_fermi_level_in_mid_gap_eV": 2.85, "growth_for_these_energies": {"favours_the_defect": "most", "chemical_potentials_from_elements_at_0_K_eV": {"Cu": 0.0}, "in_equilibrium_with": ["elemental Cu"]}, "unpaired_electrons": {"+3": null, "+2": 1, "+1": 0, "-1": 0}, "capture_of_a_carrier": {"charge_before": 2, "captures": "electron", "zero_phonon_line_eV": 3.48, "relaxation_energy_eV": 1.33, "mean_phonon_energy_meV": 51, "huang_rhys_factor": 26.2, "classical_barrier_to_nonradiative_capture_eV": 0.87, "emission_peak_if_radiative_eV": 2.15, "emission_width_at_300_K_eV": 0.7}}, "bader_charges": {"method": "Bader's partition of r²SCAN's density in our DFT code, on VASP's structures and spins, in units of e. They are usually much smaller than formal charges.", "by_the_cell's_charge": {"+3": {"guest": 1.3, "nearest_neighbours": [{"element": "O", "count": 6, "mean_charge": -1.25, "in_the_perfect_crystal": -1.35}]}, "+2": {"guest": 1.06, "nearest_neighbours": [{"element": "O", "count": 6, "mean_charge": -1.3, "in_the_perfect_crystal": -1.35}]}, "+1": {"guest": 0.7, "nearest_neighbours": [{"element": "O", "count": 8, "mean_charge": -1.33, "in_the_perfect_crystal": -1.35}]}, "−1": {"guest": 0.07, "nearest_neighbours": [{"element": "O", "count": 4, "mean_charge": -1.34, "in_the_perfect_crystal": -1.35}]}}}, "second_code": {"method": "Our DFT code repeated the stable states in r²SCAN as single points on VASP's structures and spins, with its own PAW files and its own energies of the elements. It then searched each for a lower electronic state, with the spin free and the atoms held. The structures, the band edges, any change in a larger supercell and any hydrogen-like estimate are taken from the first calculation, so those aren't checked.", "levels_above_valence_band": {"(+3/+2)": {"VASP_eV": 1.45, "dft_eV": 1.51, "difference_as_percent_of_the_gap": 1.2}, "(+2/+1)": {"VASP_eV": 2.23, "dft_eV": 2.32, "difference_as_percent_of_the_gap": 1.6}, "(+1/−1)": {"VASP_eV": 5.02, "dft_eV": 5.01, "difference_as_percent_of_the_gap": -0.2}}, "formation_energy_from_the_elements_in_mid_gap": {"VASP_eV": 2.89, "dft_eV": 2.85, "difference_as_percent": -1.3}, "search_by_charge": {"+3": "It found no state more than 0.05 eV lower.", "+2": "It found no state more than 0.05 eV lower.", "+1": "It found no state more than 0.05 eV lower.", "−1": "It found no state more than 0.05 eV lower."}}, "g0w0": {"method": "Our DFT code ran G₀W₀ from r²SCAN, without spin–orbit coupling, on the host's own cell, with a k-mesh of 4×4×3, and on the defect's closed shells, with the supercell's 60 sites and one k-point. A closed shell's quasiparticle gives the level with the atoms held, and our own code corrects that for the cell's size, taking its charge as a point. VASP's energy of the relaxation that follows is added where an electron leaves, and subtracted where one arrives. A level that takes several electrons at once is the mean of its steps. These levels weren't converged in the cell's size or checked against measurements, and a d or f level can depend strongly on the functional from which G₀W₀ starts.", "host's_gap_eV": 6.01, "levels": {"(+2/+1)": {"r²SCAN's_level_as_percent_of_HSE06's_gap": 39, "G₀W₀'s_level_above_its_valence_band_eV": 2.3, "as_percent_of_its_gap": 38, "steps": [{"from_charge": 1, "to_charge": 2, "G₀W₀'s_level_with_the_atoms_held_eV": 1.14, "r²SCAN's_relaxation_energy_eV": 0.99, "change_in_a_larger_supercell_eV": 0.17}]}}}}, "HSE06": {"method": {"name": "HSE06 supercell at one k-point, with the atoms relaxed from where r²SCAN left them after a search in PBEsol, and corrected for its size, with r²SCAN's changes of energy in a larger supercell of 144 atoms", "program": "Our DFT code, after the semilocal runs in VASP 6.6.1, with our own scripts for the search, the relaxations and the size correction", "known_error": "As it's run here, against 9 measured levels of interstitials (all in Si or Ge), this method was 0.13 eV off on average, or 12% of the gap (28% at worst), where guessing mid-gap is 26% off. Any that it didn't find in the gap (2) count as at its edge. That missed our pass mark, since it lacked over a fifth of the levels. It gave no value for 1 more. The tests of the method as it's run here weren't blind: the calculation, and our rules for which values count, were refined after results on those cases had been seen, though nothing was fitted to them."}, "values": {"host_band_gap_eV": 5.71, "stable_charges": [3, 2, 1, -1], "further_charges_may_be_stable": true, "transition_levels": [{"charges": "+3/+2", "above_valence_band_eV": 1.13, "below_conduction_band_eV": 4.57}, {"charges": "+2/+1", "above_valence_band_eV": 2.36, "below_conduction_band_eV": 3.35}, {"charges": "+1/-1", "above_valence_band_eV": 5.12, "below_conduction_band_eV": 0.59}], "capture_of_a_carrier": {"charge_before": 2, "captures": "electron", "zero_phonon_line_eV": 3.35, "relaxation_energy_eV": 1.55, "mean_phonon_energy_meV": 59, "huang_rhys_factor": 26.3, "classical_barrier_to_nonradiative_capture_eV": 0.52, "emission_peak_if_radiative_eV": 1.8, "emission_width_at_300_K_eV": 0.79}}}, "DD-RSH-CAM": {"method": {"name": "DD-RSH-CAM supercell at one k-point, with the atoms relaxed from where r²SCAN left them after a search in PBEsol, and corrected for its size, with r²SCAN's changes of energy in a larger supercell of 144 atoms", "program": "Our DFT code, after the semilocal runs in VASP 6.6.1, with our own scripts for the search, the relaxations and the size correction", "known_error": "As it's run here, against 9 measured levels of interstitials (all in Si or Ge), this method was 0.23 eV off on average, or 20% of the gap (54% at worst), and mostly too high, where guessing mid-gap is 26% off. Any that it didn't find in the gap (2) count as at its edge. That missed our pass mark, since it lacked over a fifth of the levels. It gave no value for 1 more. The tests of the method as it's run here weren't blind: the calculation, and our rules for which values count, were refined after results on those cases had been seen, though nothing was fitted to them."}, "values": {"host_band_gap_eV": 6.64, "stable_charges": [3, 2, 1, -1], "further_charges_may_be_stable": true, "transition_levels": [{"charges": "+3/+2", "above_valence_band_eV": 1.5, "below_conduction_band_eV": 5.14}, {"charges": "+2/+1", "above_valence_band_eV": 3.68, "below_conduction_band_eV": 2.96}, {"charges": "+1/-1", "above_valence_band_eV": 5.83, "below_conduction_band_eV": 0.81}], "capture_of_a_carrier": {"charge_before": 1, "captures": "hole", "zero_phonon_line_eV": 3.68, "relaxation_energy_eV": 1.47, "mean_phonon_energy_meV": null, "huang_rhys_factor": null, "classical_barrier_to_nonradiative_capture_eV": null, "emission_peak_if_radiative_eV": 2.21, "emission_width_at_300_K_eV": null}}}}, "agreement": "The functionals r²SCAN, HSE06 and DD-RSH-CAM agree that this defect can turn positive (a donor level) or negative (an acceptor level), and that it is stable at a charge of +3, +2, +1 and −1. A level counts here however deep it is, and needn't dope the crystal. Further charges may be stable in each. Of the levels that can be compared, (+2/+1) differs most: r²SCAN, HSE06 and DD-RSH-CAM put it 39%, 41% and 55% of the way up their gaps, and differ by 16% of the gap. These results aren't independent: the hybrids start from r²SCAN's structures and spins, or from each other's, and try no other charge, and r²SCAN takes HSE06's band edges.", "formation_energy_from_the_elements_in_mid_gap": {"about": "The guest comes from its element at 0 K, and any atom that it replaces returns to its own, so no compound limits their chemical potentials. The Fermi level is in the middle of HSE06's gap, and each method has its own lowest charge there. The elements have r²SCAN's structures and magnetic orders in each method, but for weak moments and moves worth under 0.05 eV, and any change that r²SCAN found in a larger supercell is added in each. Unless it's noted otherwise, the r²SCAN and rev-vdW-DF2 values are VASP's, shifted by our DFT code's difference from it on single points in r²SCAN. The HSE06 value comes from the same code and supercells as its levels, with no dispersion forces. The rev-vdW-DF2 value comes from single points in VASP on r²SCAN's structures and spins, at each charge within 0.5 eV of the lowest in r²SCAN. HSE06's and rev-vdW-DF2's formation energies haven't been checked against measurements.", "r²SCAN": {"program": "VASP, shifted towards our DFT code", "charge": 1, "energy_eV": 2.85}, "HSE06": {"program": "our DFT code", "charge": 1, "energy_eV": 2.66, "by_charge_with_fermi_level_at_valence_band_top_eV": {"+3": -3.69, "+2": -2.56, "+1": -0.2, "−1": 10.04}}, "rev-vdW-DF2": {"program": "VASP, shifted towards our DFT code", "charge": 1, "energy_eV": 2.86}, "agreement": {"on_the_sign": "they agree", "spread_eV": 0.2, "spread_as_percent_of_the_mean_size": 7}}, "explaining_quantities": {"about": "These are for the first supercell, and the charges that came out stable, except those whose energy is only an estimate. Each functional relaxes from the last one's structure, and stops once it's predicted to gain under 8 meV more (16 in r²SCAN, after its first step), so distances may be a few hundredths of an Å off its own minimum, or still the last one's. One k-point can split bonds that should be equal, by as much as 6% for a soft centre in a narrow gap, and so a splitting of that size doesn't show a real distortion. A guest's move off its site may be false too. Orbitals are Kohn–Sham ones at the supercell's one k-point, which misses the band edges, and count from that functional's own valence-band top with no correction for the cell's charge, so they aren't transition levels. The nearest atoms needn't all be bonded.", "host_band_edges_on_r²SCAN's_structure_with_the_mean_potentials_aligned": {"r²SCAN": {"valence_band_top_eV": 0.0, "conduction_band_bottom_eV": 4.59}, "HSE06": {"valence_band_top_eV": -0.72, "conduction_band_bottom_eV": 4.99}}, "host_static_permittivity_in_r²SCAN_principal_values": [18.0, 76.2, 76.2], "r²SCAN": {"moments_and_shares": "within VASP's atomic spheres", "by_charge": {"+3": {"is_settled": false, "nearest_atoms_Å": {"O": [1.94, 1.95, 1.97, 1.97, 2.01, 2.03]}, "largest_move_of_a_host_atom_Å": 0.49, "the_cell's_moment_μB": 2, "moment_on_the_guest_μB": 0.83, "highest_filled_orbital": {"eV": 0.06, "percent_on_the_guest": 22}, "lowest_empty_orbital": {"eV": 1.29, "percent_on_the_guest": 49}}, "+2": {"no_atom_moved_in_this_functional": true, "nearest_atoms_Å": {"O": [1.96, 1.96, 1.97, 1.99, 2.22, 2.33]}, "largest_move_of_a_host_atom_Å": 0.41, "the_cell's_moment_μB": 1, "moment_on_the_guest_μB": 0.54, "highest_filled_orbital": {"eV": 0.45, "percent_on_the_guest": 48}, "lowest_empty_orbital": {"eV": 1.79, "percent_on_the_guest": 60}}, "+1": {"no_atom_moved_in_this_functional": true, "nearest_atoms_Å": {"O": [2.07, 2.07, 2.07, 2.08, 2.43, 2.43, 2.43, 2.43]}, "largest_move_of_a_host_atom_Å": 0.14, "the_cell's_moment_μB": 0, "highest_filled_orbital": {"eV": 1.43, "percent_on_the_guest": 73}, "lowest_empty_orbital": {"eV": 4.77, "percent_on_the_guest": 2}}, "-1": {"no_atom_moved_in_this_functional": true, "nearest_atoms_Å": {"O": [2.03, 2.03, 2.14, 2.43, 2.53], "Zr": [2.53]}, "largest_move_of_a_host_atom_Å": 0.38, "the_cell's_moment_μB": 0, "highest_filled_orbital": {"eV": 3.3, "percent_on_the_guest": 22}, "lowest_empty_orbital": {"eV": 4.79, "percent_on_the_guest": 1}}}}, "HSE06": {"moments_and_shares": "Hirshfeld's and Voronoi's, in our DFT code", "by_charge": {"+3": {"nearest_atoms_Å": {"O": [1.92, 1.93, 1.95, 1.95, 1.99, 2.0]}, "largest_move_of_a_host_atom_Å": 0.52, "the_cell's_moment_μB": 2, "moment_on_the_guest_μB": 0.97, "highest_filled_orbital": {"eV": 0.0, "percent_on_the_guest": 1}, "lowest_empty_orbital": {"eV": 2.68, "percent_on_the_guest": 47}}, "+2": {"nearest_atoms_Å": {"O": [1.94, 1.94, 1.95, 1.98, 2.19, 2.33]}, "largest_move_of_a_host_atom_Å": 0.43, "the_cell's_moment_μB": 1, "moment_on_the_guest_μB": 0.66, "highest_filled_orbital": {"eV": 0.16, "percent_on_the_guest": 23}, "lowest_empty_orbital": {"eV": 3.78, "percent_on_the_guest": 62}}, "+1": {"nearest_atoms_Å": {"O": [2.07, 2.07, 2.07, 2.07, 2.44, 2.44, 2.44, 2.44]}, "largest_move_of_a_host_atom_Å": 0.13, "the_cell's_moment_μB": 0, "highest_filled_orbital": {"eV": 1.02, "percent_on_the_guest": 57}, "lowest_empty_orbital": {"eV": 5.9, "percent_on_the_guest": 1}}, "-1": {"nearest_atoms_Å": {"O": [2.02, 2.02, 2.17, 2.42], "Zr": [2.53]}, "largest_move_of_a_host_atom_Å": 0.42, "the_cell's_moment_μB": 0, "highest_filled_orbital": {"eV": 3.78, "percent_on_the_guest": 24}, "lowest_empty_orbital": {"eV": 5.92, "percent_on_the_guest": 3}}}}, "DD-RSH-CAM": {"moments_and_shares": "Hirshfeld's and Voronoi's, in our DFT code", "by_charge": {"+3": {"nearest_atoms_Å": {"O": [1.91, 1.91, 1.92, 1.92, 1.97, 1.98]}, "largest_move_of_a_host_atom_Å": 0.57, "the_cell's_moment_μB": 2, "moment_on_the_guest_μB": 1.23, "highest_filled_orbital": {"eV": 0.02, "percent_on_the_guest": 0}, "lowest_empty_orbital": {"eV": 4.69, "percent_on_the_guest": 57}}, "+2": {"nearest_atoms_Å": {"O": [1.94, 1.94, 1.95, 1.99, 2.17, 2.31]}, "largest_move_of_a_host_atom_Å": 0.43, "the_cell's_moment_μB": 1, "moment_on_the_guest_μB": 0.82, "highest_filled_orbital": {"eV": -0.03, "percent_on_the_guest": 7}, "lowest_empty_orbital": {"eV": 6.78, "percent_on_the_guest": 16}}, "+1": {"nearest_atoms_Å": {"O": [2.09, 2.09, 2.09, 2.09, 2.44, 2.44, 2.44, 2.44]}, "largest_move_of_a_host_atom_Å": 0.14, "the_cell's_moment_μB": 0, "highest_filled_orbital": {"eV": 0.57, "percent_on_the_guest": 42}, "lowest_empty_orbital": {"eV": 6.84, "percent_on_the_guest": 1}}, "-1": {"nearest_atoms_Å": {"O": [2.03, 2.05, 2.23, 2.41, 2.53]}, "largest_move_of_a_host_atom_Å": 0.54, "the_cell's_moment_μB": 0, "highest_filled_orbital": {"eV": 4.22, "percent_on_the_guest": 24}, "lowest_empty_orbital": {"eV": 6.85, "percent_on_the_guest": 5}}}}}, "structure": {"host": {"relaxed_in": "r²SCAN", "relaxed_by": "our DFT code", "origin_choice": 2, "cell": {"a": 3.601, "c": 5.227}, "sites": [["Zr", "2a", 0.75, 0.25, 0.75], ["O", "4d", 0.25, 0.25, 0.0532]], "starting_structure": "a calculated one from the Materials Project"}, "defect_in_r²SCAN": {"supercell_vectors_Å": [[3.601, 7.202, -5.227], [3.601, 7.202, 5.227], [7.202, -3.601, -5.227]], "the_16_nearest_atoms_from_the_guest_by_charge_Å": {"+3, not settled": [["O", 1.88, 0.03, -0.47], ["O", -1.91, 0.01, -0.36], ["O", 0.06, -1.49, 1.29], ["O", 0.04, 1.48, 1.3], ["O", -0.02, -1.57, -1.24], ["O", -0.09, 1.61, -1.23], ["Zr", 0.09, 0.02, -2.59], ["Zr", -1.93, -1.87, 0.61], ["Zr", -1.9, 1.93, 0.53], ["Zr", 2.05, -1.82, 0.58], ["Zr", 2.03, 1.88, 0.59], ["O", -1.82, -0.08, 2.17], ["O", 1.95, 0.01, 2.1], ["Zr", 0.05, 0.0, 3.12], ["O", -1.8, -0.03, -3.22], ["O", 1.97, 0.04, -3.27]], "+2": [["O", 1.86, 0.11, -0.6], ["O", -1.9, 0.1, -0.48], ["O", 0.04, 1.57, 1.19], ["O", -0.02, -1.53, -1.27], ["O", 0.06, -1.76, 1.35], ["O", -0.08, 1.87, -1.38], ["Zr", 0.11, 0.17, -2.57], ["Zr", -1.9, -1.8, 0.5], ["Zr", 2.0, -1.76, 0.47], ["O", -1.78, -0.08, 2.07], ["O", 1.89, -0.01, 1.99], ["Zr", -1.87, 2.03, 0.35], ["Zr", 1.97, 2.0, 0.38], ["Zr", 0.06, 0.08, 3.03], ["O", -1.78, 0.03, -3.28], ["O", 1.96, 0.1, -3.35]], "+1": [["O", 0.0, -1.83, 0.97], ["O", 1.83, 0.0, -0.97], ["O", -0.01, 1.82, 0.98], ["O", -1.83, 0.01, -0.98], ["O", 0.0, -1.79, -1.64], ["O", 1.79, 0.0, 1.64], ["O", -1.8, 0.0, 1.64], ["O", 0.0, 1.8, -1.64], ["Zr", 1.9, -1.88, 0.01], ["Zr", 1.88, 1.9, -0.01], ["Zr", -1.89, -1.89, -0.01], ["Zr", -1.9, 1.89, 0.01], ["Zr", 0.0, 0.01, 2.72], ["Zr", 0.0, 0.01, -2.73], ["O", 0.01, -1.82, 3.65], ["O", 1.82, 0.02, -3.65]], "-1": [["O", -1.84, 0.21, -0.82], ["O", 0.11, -1.72, 1.08], ["O", 0.25, -1.48, -1.54], ["O", -1.64, 0.23, 1.77], ["Zr", -1.88, -1.68, 0.19], ["O", 2.33, 0.23, -0.97], ["Zr", 2.03, -1.55, 0.14], ["O", 0.19, 2.1, -1.53], ["Zr", -1.57, 2.07, 0.13], ["Zr", 0.25, 0.3, -2.63], ["Zr", 1.84, 1.92, 0.11], ["O", 2.01, 0.29, 1.75], ["O", 0.17, 2.45, 1.21], ["Zr", 0.17, 0.25, 2.77], ["O", -1.61, 0.33, -3.47], ["O", -1.65, -3.35, -0.92]]}}}, "notes": {"on all the methods": ["Charges from +3 to −1 were calculated, in a supercell of 60 atoms whose images lie 9.6 Å apart. There, at one mean-value k-point, away from Γ, VASP relaxed 56 defect structures with PBEsol, and then, with r²SCAN, the best at each charge that the defect held. A relaxation stops, often at its first step in the second functional, once it is predicted to gain under 4 meV more in the first or 8 meV in the second (16 after its first step), and that gain is counted. One that runs out of steps may have up to 50 meV left. The size correction (after Kumagai and Oba) uses a static permittivity of 18 to 76 by axis. Of the structures in PBEsol, 36 began from random places, at charges of +3, +2, +1, 0 and −1, and eight of these came to no usable end. Where PBEsol left other forms near the best there, the lowest few were relaxed in r²SCAN too. Last, six in PBEsol began from the best structure of a nearby charge. That stage found no clearly lower state that is counted.", "No charge more positive than +3 was calculated, though it may reach one, so a level may be missing, and the formation energy too high.", "Only its likeliest places and some random ones were calculated, so a lower one may have been missed.", "A guest that takes a host atom's site, and leaves that atom between the others, can count as this defect too, but the search often misses such forms. The values aren't compared with those of the two as separate defects, which may cost less.", "Only the nearest neighbours are listed, so longer bonds may be left out.", "Every value leaves out spin–orbit coupling, which in r²SCAN hardly changes the host's gap.", "The host was relaxed with its symmetry kept. On a coarser k-mesh that both codes took, VASP's gap with the supercell's PAW files differs from our DFT code's in HSE06 by +0.002 eV (+0.0%), and in DD-RSH-CAM by +0.007 eV (+0.1%).", "DD-RSH-CAM's share of exact exchange comes from the electronic permittivity in r²SCAN, and wasn't made self-consistent. Fitted to the screening in the random-phase approximation on r²SCAN's bands, its inverse range is 1.49 Å⁻¹.", "The search can still miss a lower structure. In 91 settled defects of a random sample, twelve further random starting structures at each charge that they held lowered the least energy at some Fermi level by over 0.1 eV in 11, in r²SCAN's first supercell. The median of those falls was 0.4 eV (17% of the gap), and the largest 1.9 eV. Counting unstable charges too, 27 of 424 states fell by over 0.1 eV. This record's values include no such further random structures.", "To scale any error here, 0.1 eV is 1.8% of this crystal's gap in HSE06. The tests and other runs of ours that the methods' notes cite mostly used earlier builds of the programs."], "on r²SCAN": ["Aligned by the mean electrostatic potential, HSE06's valence-band top lies 0.72 eV below r²SCAN's, and its conduction-band bottom 0.40 eV above r²SCAN's, whose gap is 4.59 eV with the supercell's settings. Unless it is said below, a deep level stays put while those edges move, so its depth changes by that edge's shift.", "With r²SCAN, VASP also relaxed the states that are stable or nearly so in a larger supercell, of 144 atoms whose images lie 12.7 Å apart, and corrected them likewise. That changed their energies by −0.24 eV at +3, −0.23 eV at +2, −0.07 eV at +1, −0.04 eV at 0, 0.00 eV at 0 with the electron trapped, −0.02 eV at 0 with the electron trapped in another way and −0.08 eV at −1. The results include those changes, while the structures and the relaxation that follows a capture are the first cell's. Any other charge takes the change of the nearest one that was repeated without a trapped carrier. Counting from the valence-band top, the first cell alone gave (+3/+2) at 1.44 eV; (+2/+1) at 2.06 eV; (+1/−1) at 5.03 eV. A still larger cell might move (+2/+1) by up to as much again, either way.", "The level (+1/−1) takes more than one electron at once (negative U), and there the charge 0 lies 0.30 eV higher with its electron self-trapped (and its self-interaction taken out).", "At a charge of +1, it has 8 O at 2.07 to 2.43 Å. At a charge of +2, with one unpaired electron and 54% of the atoms' spin on one Cu, it has 6 O at 1.96 to 2.33 Å. At a charge of +3, with two unpaired electrons and 42% of the atoms' spin on one Cu, it has 6 O at 1.94 to 2.03 Å. At a charge of −1, it has 4 O at 2.03 to 2.43 Å.", "At a charge of +2 the defect can capture an electron from the conduction-band bottom, which frees 3.48 eV. The atoms then move, by 5.5 amu^½ Å in mass-weighted distance, and give 1.33 eV to phonons, so the emission peaks at 2.15 eV. Of that relaxation, 0.39 eV is the correction for the cell's size, mostly for the ions' polarisation beyond it. The motion and its forces are only those within the cell. By the forces that set off that motion, the phonons' mean energy is 51 meV, and so the Huang–Rhys factor is 26. That makes the band 0.61 eV wide at half its height in the cold, and 0.70 eV at 300 K. The two states' parabolas cross 0.87 eV up, which is the classical barrier to capture without light. Any error in HSE06's gap passes into these energies. Stiff modes rule the phonons' mean energy, so the Huang–Rhys factor is a lower bound. This isn't the light of a transition within Cu's own d or f shells, which wasn't calculated. In our tests of an earlier version of this method in GaN, emission peaks were 0.15 to 0.9 eV too low, or 4 to 26% of its gap.", "Where Cu has a partly filled d or f shell, its levels are less sure, since r²SCAN misplaces such a shell. The spin isn't settled, since in the first supercell, with no unpaired electrons the charge of +3 lies only about 0.13 eV higher than with two.", "With the Fermi level at the valence-band top, the formation energy is 5.32 eV at a charge of 0. By these runs that charge is never stable.", "With the Fermi level less than 1.23 eV above the valence-band top its energy is below zero, so it would form until it had pushed the Fermi level back.", "HSE06 often makes so wide a gap too narrow, by a few tenths of an eV or, in the widest, by over 2 eV, so levels may lie further from one edge or both than is given, and one just inside the true gap may be missed. The edges' error also passes into the formation energies of charged states, and of those with a shallow or localised carrier.", "The chemical potentials rest on energies at 0 K in r²SCAN, by our DFT code, of the elements, the host and any competing phases, each relaxed within its symmetry and searched for lower magnetic states in small cells. Those phases were picked from lists of known and predicted crystals by earlier calculations and learned potentials' estimates, so one may have been missed. Unmeasured cells that seem to be only the host with a little of the guest weren't counted."], "on HSE06": ["Our DFT code then relaxed the perfect cell and seven of the defect's structures in HSE06, on the same lattice. The perfect cell's atoms moved by up to 0.02 Å, which gained 0.02 eV, and the defect's structures were given the same moves beforehand. The valence-band top and the gap of 5.71 eV are HSE06's by our DFT code for the crystal's own cell, whose atoms were relaxed likewise, but on a k-mesh and with its symmetry kept. That hardly changed the gap.", "At each structure's end our DFT code searched for a lower electronic state, with the net spin free. The atoms were held in that search, so it can miss a state that is lower only once they have moved. For the states that count it found none more than 0.03 eV lower.", "With r²SCAN, VASP also relaxed the states that are stable or nearly so in a larger supercell, of 144 atoms whose images lie 12.7 Å apart, and corrected them likewise. That changed their energies by −0.24 eV at +3, −0.23 eV at +2, −0.07 eV at +1, −0.02 eV at 0 and −0.08 eV at −1. HSE06 wasn't run in that cell, and its energies at those charges are given the same changes. A still larger cell might move a level by up to as much again, either way. Any other charge takes the change of the nearest one that was repeated without a trapped carrier. Where its own electron is spread and not trapped, that state takes the change of the one without it.", "As the Fermi level rises through the gap, the defect's charge goes from +3 to +2, then +1, then −1. (+3/+2) lies 1.13 eV above the valence-band top and 4.57 eV below the conduction-band bottom. (+2/+1) lies 2.36 eV above the valence-band top and 3.35 eV below the conduction-band bottom. (+1/−1) lies 5.12 eV above the valence-band top and 0.59 eV below the conduction-band bottom. It takes more than one electron at once (negative U), and there the charge 0 lies 0.42 eV higher.", "Counting from the valence-band top, the study from r²SCAN's energies, in the same gap, has (+3/+2) at 1.45 eV; (+2/+1) at 2.23 eV; (+1/−1) at 5.02 eV.", "At a charge of +1, it has 8 O at 2.07 to 2.44 Å. At a charge of +2, with one unpaired electron and 63% of the atoms' spin on one Cu, it has 6 O at 1.94 to 2.33 Å. At a charge of +3, with two unpaired electrons and 48% of the atoms' spin on one Cu, it has 6 O at 1.92 to 2.00 Å. At a charge of −1, it has 4 O at 2.02 to 2.42 Å.", "The defect's own relaxation in HSE06 gained 0.03 eV at +3, 0.03 eV at +2, 0.01 eV at +1, 0.01 eV at 0 and 0.03 eV at −1.", "At a charge of +2 the defect can capture an electron from the conduction-band bottom, which frees 3.35 eV. The atoms then move, by 5.7 amu^½ Å in mass-weighted distance, and give 1.55 eV to phonons, so the emission peaks at 1.80 eV. Of that relaxation, 0.40 eV is the correction for the cell's size, mostly for the ions' polarisation beyond it. The motion and its forces are only those within the cell. By the forces that set off that motion, the phonons' mean energy is 59 meV, and so the Huang–Rhys factor is 26. That makes the band 0.71 eV wide at half its height in the cold, and 0.79 eV at 300 K. The two states' parabolas cross 0.52 eV up, which is the classical barrier to capture without light. Any error in HSE06's gap passes into these energies. Stiff modes rule the phonons' mean energy, so the Huang–Rhys factor is a lower bound. This isn't the light of a transition within Cu's own d or f shells, which wasn't calculated. This hybrid's light, as it's calculated here, wasn't checked against measurement.", "Where Cu has a partly filled d or f shell, its levels are less sure, since its starting structures and spins come from semilocal functionals, and a hybrid too can misplace such a shell.", "HSE06 often makes so wide a gap too narrow, by a few tenths of an eV or, in the widest, by over 2 eV, so levels may lie further from one edge or both than is given, and one just inside the true gap may be missed."], "on DD-RSH-CAM": ["Our DFT code then relaxed the perfect cell and seven of the defect's structures in DD-RSH-CAM, on the same lattice. The perfect cell's atoms moved by up to 0.03 Å, which gained 0.08 eV, and the defect's structures were given the same moves beforehand. The valence-band top and the gap of 6.64 eV are DD-RSH-CAM's by our DFT code for the crystal's own cell, whose atoms were relaxed likewise, but on a k-mesh and with its symmetry kept. That widened the gap by 0.03 eV. DD-RSH-CAM's share of exact exchange falls from 100% at short range to 20% at long range, which is the inverse of the crystal's electronic permittivity, and is half way between at 0.3 Å. Where a band edge is made of d levels whose shell isn't full, DD-RSH-CAM's gap can be far too wide: by 1 to 3 eV in the monoxides from MnO to NiO (Liu et al., 2020, J. Phys.: Condens. Matter 32, 015502). In our tests it is 0.7 eV too wide in TiO₂, whose shell is empty, and in LiCoO₂, whose cobalt has no moment, it is 6.5 eV where HSE06 gives 4.2.", "At each structure's end our DFT code searched for a lower electronic state, with the net spin free. The atoms were held in that search, so it can miss a state that is lower only once they have moved. For the states that count it found none more than 0.03 eV lower.", "With r²SCAN, VASP also relaxed the states that are stable or nearly so in a larger supercell, of 144 atoms whose images lie 12.7 Å apart, and corrected them likewise. That changed their energies by −0.24 eV at +3, −0.23 eV at +2, −0.07 eV at +1, −0.02 eV at 0 and −0.08 eV at −1. DD-RSH-CAM wasn't run in that cell, and its energies at those charges are given the same changes. A still larger cell might move a level by up to as much again, either way. Any other charge takes the change of the nearest one that was repeated without a trapped carrier. Where its own electron is spread and not trapped, that state takes the change of the one without it.", "As the Fermi level rises through the gap, the defect's charge goes from +3 to +2, then +1, then −1. (+3/+2) lies 1.50 eV above the valence-band top and 5.14 eV below the conduction-band bottom. (+2/+1) lies 3.68 eV above the valence-band top and 2.96 eV below the conduction-band bottom. (+1/−1) lies 5.83 eV above the valence-band top and 0.81 eV below the conduction-band bottom. It takes more than one electron at once (negative U), and there the charge 0 lies 0.40 eV higher.", "Counting from the valence-band top, the study from r²SCAN's energies, in HSE06's gap of 5.7 eV, has (+3/+2) at 1.45 eV; (+2/+1) at 2.23 eV; (+1/−1) at 5.02 eV. That puts (+3/+2) 4.26 eV, (+2/+1) 3.48 eV and (+1/−1) 0.68 eV below HSE06's conduction-band bottom.", "At a charge of +1, it has 8 O at 2.09 to 2.44 Å. At a charge of +2, with one unpaired electron and 77% of the atoms' spin on one Cu, it has 6 O at 1.94 to 2.31 Å. At a charge of +3, with two unpaired electrons and 59% of the atoms' spin on one Cu, it has 6 O at 1.91 to 1.98 Å. At a charge of −1, it has 4 O at 2.03 to 2.41 Å.", "The defect's own relaxation in DD-RSH-CAM gained 0.17 eV at +3, 0.09 eV at +2, 0.04 eV at +1, 0.06 eV at 0 and 0.11 eV at −1.", "At a charge of +1 the defect can capture a hole from the valence-band top, which frees 3.68 eV. The atoms then move, by 6.0 amu^½ Å in mass-weighted distance, and give 1.47 eV to phonons, so the emission peaks at 2.21 eV. Of that relaxation, 0.41 eV is the correction for the cell's size, mostly for the ions' polarisation beyond it. The motion and its forces are only those within the cell. Any error in DD-RSH-CAM's gap passes into these energies. So this capture's relaxation probably includes a step from one well to another, which one pair of parabolas doesn't describe, and no phonon energy, Huang–Rhys factor, barrier or width is given. This isn't the light of a transition within Cu's own d or f shells, which wasn't calculated. This hybrid's light, as it's calculated here, wasn't checked against measurement.", "Where Cu has a partly filled d or f shell, its levels are less sure, since its starting structures and spins come from semilocal functionals, and a hybrid too can misplace such a shell."]}, "run_times": ["HSE06 single point, with a search for lower states, in our DFT code, 2 runs (60 to 61 atoms): 123 to 186 s each on 8 vCPUs (AMD EPYC).", "HSE06 relaxation, with a search for lower states, in our DFT code, 8 runs (60 to 61 atoms): 112 to 1,359 s each on 8 vCPUs (AMD EPYC, Intel Xeon).", "HSE06 band edges of the host in our DFT code (6 atoms): 7 s on 16 vCPUs (AMD EPYC).", "HSE06 relaxation of the host's own cell in our DFT code (6 atoms): 18 s on 8 vCPUs (AMD EPYC).", "HSE06 band edges of the host in our DFT code (6 atoms): 16 s on 8 vCPUs (AMD EPYC).", "DD-RSH-CAM single point, with a search for lower states, in our DFT code, 2 runs (60 to 61 atoms): 276 to 941 s each on 8 vCPUs (AMD EPYC).", "DD-RSH-CAM relaxation, with a search for lower states, in our DFT code, 8 runs (60 to 61 atoms): 160 to 1,781 s each on 8 vCPUs (AMD EPYC, Intel Xeon).", "DD-RSH-CAM band edges of the host in our DFT code (6 atoms): 8 s on 16 vCPUs (AMD EPYC).", "DD-RSH-CAM relaxation of the host's own cell in our DFT code (6 atoms): 31 s on 8 vCPUs (Intel Xeon).", "DD-RSH-CAM band edges of the host in our DFT code (6 atoms): 13 s on 8 vCPUs (AMD EPYC).", "HSE06 single point of a reference in our DFT code (1 atoms): 38 s on 8 vCPUs (AMD EPYC).", "r²SCAN single point, with a search for lower states, in our DFT code, 5 runs (60 to 61 atoms): 42 to 215 s each on 8 vCPUs (Intel Xeon).", "r²SCAN single point of a reference in our DFT code (1 atoms): 4 s on 8 vCPUs (AMD EPYC).", "G₀W₀ of the host in our DFT code (6 atoms): 6 s on 16 vCPUs (AMD EPYC).", "G₀W₀ of a doped supercell in our DFT code (61 atoms): 204 s on 16 vCPUs (Intel Xeon)."]}